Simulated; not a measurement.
{"formula": "TmRuGa3", "space_group": "Pm-3m", "property": "electric field gradients and quadrupole couplings", "method": {"name": "r²SCAN", "program": "our DFT code", "known_error": "In our tests on 74 crystals, 83 quadrupole couplings of various elements lay typically 10% from the measured ones, and within 25% four times in five, though small ones can be far off."}, "notes": ["The gradients are for atoms at rest. Vzz is the tensor's principal value of largest size. A coupling is the size of eQVzz/h, for the isotope's tabulated quadrupole moment Q (Stone, IAEA, INDC(NDS)-0833, 2021). A site's number counts its element's sites in the structure's order.", "In our tests on five metals of lanthanides with 4f in the core, each relaxed in both codes, our DFT code's and VASP's gradients at atoms other than the lanthanide and Pt differed by up to a quarter, and small ones and their asymmetries by more.", "Any hyperfine field from the 4f moments of Tm is left out.", "The remaining notes are on the crystal's structure and ground state.", "Tm is calculated as trivalent, with its 4f electrons held in the core, so their moment and levels are left out. Its PAW file is pslibrary's, regenerated with an added f projector that was set by agreement with VASP."], "caution": "Some of these results are doubtful; see the notes after them.", "structure": {"cell": {"a": 6.331}, "sites": [["Tm", "3c", 0, 0.5, 0.5], ["Ru", "3d", 0.5, 0, 0], ["Ga", "1b", 0.5, 0.5, 0.5], ["Ga", "8g", 0.2119, 0.2119, 0.2119]], "relaxed_in": "r²SCAN", "starting_structure": "a measured one from the Crystallography Open Database"}, "values": {"sites": {"Tm": {"Vzz_1e21_V_per_m2": null}, "Ru": {"Vzz_1e21_V_per_m2": 2.84, "asymmetry": 0.0, "isotope": "101Ru", "quadrupole_coupling_size_MHz": 31.6, "highest_NQR_line_MHz": 9.49}, "Ga1": {"Vzz_1e21_V_per_m2": 0.0}, "Ga2": {"Vzz_1e21_V_per_m2": 11.2, "asymmetry": 0.0, "Vzz_axis": "along ⟨111⟩", "isotope": "69Ga", "quadrupole_coupling_size_MHz": 46.3, "highest_NQR_line_MHz": 23.2}}}, "ground_state": {"method": "r²SCAN", "program": "our DFT code", "energy_above_hull_meV_per_atom": 0, "magnetic_order_without_4f_moments": "none"}, "notes_on_the_results": {"notes": ["In 10²¹ V/m², Vzz comes out as +18.7 (asymmetry 0.00) at Tm. That isn't given as a value, since the 4f electrons are frozen as a round shell, which leaves out their own gradient.", "By Löwdin's projections, Ga2's p orbital along the axis of Vzz holds 0.60 electrons, and the two across it 0.78 each on average. These counts move charge from anions to cations, so they compare only between sites with like neighbours, and to about 0.03 electron. In our tests an imbalance of under 0.2 electron followed the gradient poorly.", "At Ru, a coarser mesh of k-points may change the gradient by up to a quarter, or by 0.04 × 10²¹ V/m² where it is small."]}, "run_times": {"this_property": ["Our DFT code, r²SCAN single point with electric field gradients, 2 runs (15 atoms): 23 s (500 k-points) and 33 s (686 k-points) on 4 vCPUs (AMD EPYC).", "Our DFT code, r²SCAN single point (15 atoms, 500 k-points): 30 s on 4 vCPUs (AMD EPYC).", "Together these used 5.7 vCPU-minutes."]}}